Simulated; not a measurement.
{"formula": "CsOH", "space_group": "Cmc2_1", "property": "relaxed structure and ground state", "method": {"name": "SCAN", "program": "VASP 6.6.1", "in_general": "The crystal is relaxed with density functional theory in VASP, a plane-wave PAW code, using SCAN, a meta-GGA functional, with spin. DFT starts from a learned potential's guess (PET-MAD or PET-OMat) where that lies near the starting structure, and from the starting structure too where the guess goes far. A few collinear magnetic orders are tried wherever a moment survives, and the relaxation keeps the starting symmetry unless such an order lowers it. All this is at 0 K, for perfectly ordered crystals, without zero-point energy, spin–orbit coupling, a Hubbard U or long-range dispersion forces. VASP gives the energies, forces and stresses, and our own optimiser moves the atoms and the cell, with the stress corrected for the finite cutoff.", "caveats": ["At room temperature it is in Cmcm, with each H in one of two places at random. This is an ordered model of it."]}, "values": {"volume_Å3_per_atom": 18.2, "density_g_per_cm3": 4.56, "formation_energy_eV_per_atom": -1.426, "band_gap_eV": 4.46, "least_direct_gap_eV": 4.52, "magnetic_order": "none"}, "structure": {"cell": {"a": 4.309, "b": 11.319, "c": 4.477}, "sites": [["Cs", "4a", 0, 0.1385, 0], ["O", "4a", 0, 0.4093, 0.0298], ["H", "4a", 0, 0.4672, 0.8696]], "relaxed_in": "SCAN", "starting_structure": "a calculated one from the Materials Project", "before_relaxation": {"space_group": "Cmc2_1", "cell": {"a": 4.322, "b": 11.383, "c": 4.504}, "sites": [["Cs", "4a", 0, 0.1384, 0], ["O", "4a", 0, 0.4083, 0.0287], ["H", "4a", 0, 0.467, 0.8709]]}}, "notes_on_the_results": {"notes": ["Relaxed CsOH: space group Cmc2_1, 6 atoms in the primitive cell, 18.20 Å³ per atom, 4.56 g/cm³", "Neighbours: Cs has 7 O at 3.06 to 3.37 Å. O has 1 H at 0.97 Å and 7 Cs at 3.06 to 3.37 Å. H has 1 O at 0.97 Å, and faces 1 O at 2.07 Å (O–H···O 180°). The shortest Cs–Cs distance is 3.85 Å.", "Formation energy: −1.426 eV per atom, from bcc Cs (space group Im-3m), O₂ molecules and H₂ molecules.", "Magnetism: no moments survive from a start with parallel spins.", "Band gap (SCAN): 4.46 eV, indirect, from Γ to the zone-boundary point k = (0, 1, 0). The least direct gap is 4.52 eV, at the zone-boundary point k = (0, 1, 0). Here k is in the reciprocal axes of the conventional cell."]}, "run_times": {"this_calculation": ["VASP, SCAN single point, 2 runs (6 atoms): 72 s (200 k-points) and 73 s (48 k-points, spin-polarised, light settings) on 4 vCPUs (AMD EPYC).", "The learned potential PET-OMat, finite-difference Hessian to precondition DFT's relaxation (6 atoms): 9 s on 4 vCPUs (AMD EPYC).", "VASP, SCAN relaxation (6 atoms, 48 k-points, 5 steps): 3.4 min on 4 vCPUs (AMD EPYC).", "VASP, SCAN single point with band energies (6 atoms, 96 k-points, bands at 122 k-points): 4.0 min on 4 vCPUs (AMD EPYC).", "Together these used 40 vCPU-minutes."]}}